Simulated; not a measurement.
{"formula": "Pt12AgSn3", "space_group": "P4/mmm", "property": "orbital make-up of the electronic states", "method": {"name": "r²SCAN, with Löwdin's projections of the states", "program": "our DFT code", "known_error": "In our tests on 61 crystals, our DFT code and VASP agreed within 0.05 eV on a centre and 1 point on a share nine times in ten, but another choice of orbitals often changes a share by 10 to 60% of itself, and typically moves a centre by 0.1 eV, or by 0.3 for an early metal's d and 0.7 for a metal's p."}, "notes": ["Our DFT code projects the states on free atoms' orbitals, made orthogonal by Löwdin's method, and our own script averages over energy, so counts and shares are approximate.", "A shell's centre is the mean energy of the middle 80% of its filled states, over all its element's atoms, and its marks are the means around their 10% and 90% points. Its count includes its share of the bonds, so a formally empty shell has one too.", "Energies are from the Fermi level, and states are counted down to −12 eV, or −17 for Sn 5s and Sn 5p. A shell may have gaps between its marks, so its centre is a mean and needn't be a level. Weight in a distant band can pull a mark far out, and the centre too.", "Densities of states are of both spins, and are converged to about 5%, except beside narrow peaks and in dips. Those at the Fermi level are averaged over about 0.1 eV, so beside a steep edge they take in its tail.", "The rest of the states lies in shells that aren't named, such as most elements' outer s, or in no orbital, as between the atoms. Most metals' empty p shells aren't projected on, so their neighbours' counts and shares take in part of that weight.", "These states are calculated without spin–orbit coupling, which would split Pt 5d and Sn 5p."], "structure": {"cell": {"a": 4.004, "c": 16.106}, "sites": [["Pt", "1a", 0, 0, 0], ["Pt", "1b", 0, 0, 0.5], ["Pt", "2g", 0, 0, 0.2513], ["Pt", "4i", 0, 0.5, 0.1239], ["Pt", "4i", 0, 0.5, 0.3746], ["Ag", "1c", 0.5, 0.5, 0], ["Sn", "1d", 0.5, 0.5, 0.5], ["Sn", "2h", 0.5, 0.5, 0.2439]], "relaxed_in": "r²SCAN", "starting_structure": "a calculated one from the Alexandria database"}, "values": {"filled_shells": {"Pt 5d": {"electrons_per_atom": 9.0, "centre_eV": -3.23, "lower_mark_eV": -5.7, "upper_mark_eV": -1.0}, "Ag 4d": {"electrons_per_atom": 9.8, "centre_eV": -4.18, "lower_mark_eV": -5.8, "upper_mark_eV": -1.6}, "Sn 5s": {"electrons_per_atom": 1.4, "centre_eV": -8.07, "lower_mark_eV": -10.6, "upper_mark_eV": -0.9}, "Sn 5p": {"electrons_per_atom": 2.5, "centre_eV": -5.24, "lower_mark_eV": -7.6, "upper_mark_eV": -1.9}}, "states_at_the_fermi_level_per_eV_per_atom": 0.66, "mean_states_per_eV_per_atom_in_ranges_from_the_fermi_level": {"−1.5 to 0 eV": 0.99, "−0.3 to 0 eV": 0.91, "0 to 0.3 eV": 0.5, "0 to 1.5 eV": 0.35}, "shares_at_the_fermi_level_percent": {"Pt 5d": 85, "Sn 5p": 3, "Sn 5s": 2, "Ag 4d": 2, "the rest": 8}, "states_at_the_fermi_level_per_eV_per_atom_of_its_element": {"Pt 5d": 0.75, "Ag 4d": 0.18, "Sn 5s": 0.076, "Sn 5p": 0.11}}, "ground_state": {"method": "r²SCAN", "program": "our DFT code", "energy_above_hull_meV_per_atom": 21, "magnetic_order": "none"}, "notes_on_the_results": {"notes": ["Within 1.5 eV of the Fermi level the density of states, per eV and atom and averaged over about 0.1 eV, is highest (1.54) at the lower end of that range. Within 1.5 eV of the Fermi level it is lowest (0.11) at +0.65 eV."]}, "run_times": {"this_property": ["Our DFT code, r²SCAN single point with density of states (16 atoms, 243 k-points, 1,024-point k-mesh for the density of states): 56 s on 16 vCPUs (Intel Xeon)."]}}